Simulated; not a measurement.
{"material": "amorphous Al₀.₈Ta₀.₂O₁.₇ on Si", "family": "amorphous insulators on silicon, germanium and other cubic channels", "design": {"channel": "Si", "host": "Al", "guest": "Ta", "share": 0.2, "nitrogen": 0}, "what": "one cell of amorphous Al₀.₈Ta₀.₂O₁.₇", "formula": "Al35Ta9O75", "method": "Quenched from the melt with the learned potential PET-MAD, which also gave the vibrations, and relaxed with its cell in r²SCAN (our DFT code). The gap with vibrations is from one snapshot, so its difference from the gap at rest is noisy. A gap is at Γ. It passes over one filled level for every 20 anions, and up to as many empty ones that are spread over fewer than ten atoms. The number of empty levels that are passed over is 0 in r²SCAN, 0 in HSE06, and in dielectric-dependent PBE0 0 at rest and 1 in the snapshot. So those four gaps may not all end on the same level. With no empty level passed over in each, and the same filled ones, the gaps would be 4.32, 5.46, 7.01 and 6.63 eV. Our DFT code is version 0.2.0, and VASP is version 6.6.1, in our patched build r10. PET-MAD gives forces in two ways, as the gradient of its energy and by a quicker direct prediction, which needn't agree with it. This cell was quenched with the gradient, and the glasses in the method's own check against measurements with the direct forces. The optical permittivity is from r²SCAN in VASP.", "check_against_measurements": {"summary": "This method failed its check, against internal photoemission from one group on 12 channels and photoemission from seven groups on silicon. Between channels, a change in the insulator's conduction edge over the channel's valence edge was 0.68 eV off (root mean square), where 0.5 was allowed and predicting no change gives 0.70. A change of insulator was 0.69 eV off for electrons, against 0.64, and 0.87 for holes, against 0.92. Without silica, both were about twice as far off as predicting no change. Against internal photoemission, the conduction edges of insulators other than silica lay 0.5 eV too low on silicon, on average, and 0.5 eV too high on germanium. Barriers for holes were 0.7 eV too high on average, and Al₂O₃'s and HfO₂'s on silicon 0.9 to 2.3 eV too high. Nine of the alloy channels weren't compared, SiGe among them. The channel's gap, which the barrier for electrons subtracts, is unchecked, as are the density, the permittivity and the bonds.", "properties": {}}, "caveats": ["By our own rule, a cell is partly crystallised if its cations' strongest Bragg peak is over half a perfect crystal's. Glassy ones have 0.15 to 0.4 of it, and some lie between.", "The hybrid's gaps of these glasses can miss those of real films by about 2 eV either way. Silica's is 9.9 eV against a measured 8.9 (Afanas'ev and Stesmans, 2000)."], "quench_ps": 13.8, "partly_crystallised": false, "density_g_cm3": 4.267, "optical_permittivity_zz": 3.03, "gap_ev": {"r2scan": 4.317, "hse06": 5.457, "dielectric_dependent_pbe0": 7.013, "dielectric_dependent_pbe0_with_vibrations": 6.799}, "cations": {"Al": {"anions_around": 4.371, "median_bond_angstrom": 1.797}, "Ta": {"anions_around": 5.333, "median_bond_angstrom": 1.943}}, "largest_force_left_ev_angstrom": 0.036, "structure_from_learned_potential": {"lattice_angstrom": [[11.317, 0.0, 0.0], [0.0, 11.317, 0.0], [0.0, 0.0, 11.317]], "sites_fractional": [["O", 0.2712, 0.7421, 0.0148], ["O", 0.1347, 0.7429, 0.4078], ["O", 0.3385, 0.6442, 0.5146], ["O", 0.091, 0.572, 0.9465], ["Al", 0.8513, 0.3396, 0.417], ["O", 0.8431, 0.0351, 0.1385], ["Al", 0.0419, 0.9957, 0.3414], ["O", 0.5488, 0.057, 0.7083], ["Al", 0.7668, 0.3692, 0.8269], ["O", 0.3451, 0.5821, 0.8447], ["O", 0.5173, 0.473, 0.255], ["O", 0.7778, 0.733, 0.8284], ["Al", 0.6121, 0.3485, 0.2688], ["O", 0.6472, 0.2601, 0.8363], ["Al", 0.638, 0.7747, 0.1605], ["O", 0.976, 0.2372, 0.0811], ["Al", 0.2795, 0.3523, 0.0606], ["Al", 0.8855, 0.2115, 0.6445], ["Al", 0.9699, 0.9953, 0.7954], ["Al", 0.4108, 0.8379, 0.2138], ["Ta", 0.5874, 0.2414, 0.0044], ["O", 0.5033, 0.2463, 0.3509], ["Ta", 0.6655, 0.5419, 0.586], ["Al", 0.0999, 0.3424, 0.4827], ["O", 0.8832, 0.6282, 0.3226], ["Al", 0.616, 0.199, 0.6996], ["Ta", 0.8839, 0.8821, 0.0979], ["O", 0.4635, 0.9913, 0.1928], ["Al", 0.5938, 0.8923, 0.4253], ["O", 0.9819, 0.8716, 0.2559], ["O", 0.2608, 0.06, 0.0353], ["Al", 0.8738, 0.6295, 0.8992], ["O", 0.9302, 0.4876, 0.1167], ["O", 0.7079, 0.8474, 0.0313], ["O", 0.127, 0.0339, 0.4645], ["O", 0.1143, 0.6561, 0.1579], ["Al", 0.0356, 0.9603, 0.5796], ["Al", 0.9379, 0.571, 0.4623], ["O", 0.5636, 0.4056, 0.0006], ["O", 0.7322, 0.6852, 0.6147], ["O", 0.3669, 0.4151, 0.6571], ["O", 0.2497, 0.8753, 0.2184], ["Al", 0.0831, 0.5142, 0.0967], ["Al", 0.8752, 0.1352, 0.0225], ["O", 0.0855, 0.0807, 0.2184], ["O", 0.9288, 0.7124, 0.5269], ["O", 0.8837, 0.2882, 0.777], ["O", 0.3478, 0.6859, 0.2748], ["O", 0.1494, 0.3781, 0.1474], ["O", 0.5518, 0.8157, 0.298], ["O", 0.8911, 0.0162, 0.9242], ["Al", 0.2296, 0.8683, 0.7677], ["Ta", 0.2448, 0.1246, 0.8822], ["O", 0.691, 0.4386, 0.707], ["O", 0.1294, 0.7751, 0.8487], ["O", 0.5305, 0.0927, 0.9529], ["O", 0.1792, 0.6107, 0.6648], ["O", 0.7825, 0.4988, 0.925], ["O", 0.9385, 0.9444, 0.4532], ["O", 0.8079, 0.4827, 0.488], ["Ta", 0.4361, 0.1485, 0.2271], ["Al", 0.1711, 0.9803, 0.1297], ["O", 0.6992, 0.6279, 0.1261], ["O", 0.9715, 0.0841, 0.6641], ["Ta", 0.8752, 0.8011, 0.3818], ["O", 0.7073, 0.295, 0.3884], ["Al", 0.1019, 0.6294, 0.7986], ["O", 0.2109, 0.2688, 0.5637], ["O", 0.1249, 0.0228, 0.818], ["O", 0.9235, 0.3119, 0.2804], ["O", 0.5178, 0.2509, 0.5902], ["O", 0.3389, 0.969, 0.829], ["O", 0.058, 0.4857, 0.4628], ["O", 0.3023, 0.4415, 0.3755], ["O", 0.3474, 0.1039, 0.5492], ["O", 0.7384, 0.4202, 0.1951], ["Al", 0.6101, 0.2048, 0.4679], ["Al", 0.6522, 0.7738, 0.9047], ["Al", 0.0652, 0.2498, 0.2204], ["Al", 0.1053, 0.7401, 0.0087], ["O", 0.3999, 0.2539, 0.0957], ["O", 0.9387, 0.8755, 0.6995], ["Al", 0.2014, 0.727, 0.546], ["Al", 0.8172, 0.5586, 0.1999], ["O", 0.1589, 0.8634, 0.6217], ["Al", 0.3557, 0.2553, 0.6304], ["O", 0.7339, 0.1879, 0.5981], ["Al", 0.4902, 0.9967, 0.8395], ["O", 0.2137, 0.2765, 0.9412], ["O", 0.5675, 0.6398, 0.9344], ["O", 0.5538, 0.853, 0.8148], ["Al", 0.8656, 0.7377, 0.6852], ["Ta", 0.3554, 0.5728, 0.6758], ["O", 0.1316, 0.2523, 0.3614], ["Al", 0.8629, 0.3397, 0.1338], ["O", 0.5791, 0.0482, 0.45], ["O", 0.9509, 0.6208, 0.7611], ["Ta", 0.4125, 0.5477, 0.3627], ["O", 0.0628, 0.8924, 0.0553], ["O", 0.3427, 0.7705, 0.7101], ["O", 0.3048, 0.1212, 0.313], ["O", 0.5033, 0.8715, 0.5553], ["Al", 0.1954, 0.7311, 0.2685], ["O", 0.4864, 0.7588, 0.0974], ["O", 0.6094, 0.2163, 0.1688], ["O", 0.544, 0.5193, 0.4769], ["Al", 0.2286, 0.1513, 0.4485], ["O", 0.7843, 0.8105, 0.2262], ["Al", 0.6511, 0.5308, 0.0105], ["Al", 0.4764, 0.0288, 0.5711], ["O", 0.9291, 0.7267, 0.0107], ["O", 0.522, 0.6301, 0.6758], ["O", 0.3535, 0.1928, 0.7754], ["Ta", 0.3911, 0.6369, 0.9965], ["O", 0.7687, 0.255, 0.0177], ["O", 0.9503, 0.283, 0.5222], ["O", 0.3352, 0.4999, 0.0652], ["O", 0.7342, 0.8411, 0.4469], ["Al", 0.4933, 0.7842, 0.6845]]}, "structure_after_r2scan": {"lattice_angstrom": [[11.366, -0.002, -0.016], [-0.002, 11.111, -0.265], [-0.016, -0.265, 11.631]], "sites_fractional": [["O", 0.2722, 0.7431, 0.0139], ["O", 0.1315, 0.7387, 0.4036], ["O", 0.3344, 0.6408, 0.5166], ["O", 0.0861, 0.5714, 0.9424], ["Al", 0.8506, 0.3353, 0.4159], ["O", 0.8518, 0.0218, 0.1137], ["Al", 0.0483, 0.9891, 0.343], ["O", 0.5517, 0.0599, 0.7126], ["Al", 0.7731, 0.3814, 0.8044], ["O", 0.3443, 0.5791, 0.8417], ["O", 0.5181, 0.4718, 0.26], ["O", 0.7793, 0.7447, 0.8276], ["Al", 0.6114, 0.3448, 0.2755], ["O", 0.6693, 0.2624, 0.8341], ["Al", 0.633, 0.7689, 0.1635], ["O", 0.9838, 0.2316, 0.0932], ["Al", 0.268, 0.3565, 0.0729], ["Al", 0.8941, 0.2178, 0.6356], ["Al", 0.9717, 0.0112, 0.7804], ["Al", 0.4068, 0.8368, 0.2145], ["Ta", 0.6129, 0.2437, 0.0015], ["O", 0.5064, 0.2458, 0.3556], ["Ta", 0.664, 0.5449, 0.5824], ["Al", 0.1023, 0.3441, 0.4837], ["O", 0.8815, 0.6224, 0.3253], ["Al", 0.6261, 0.1998, 0.6989], ["Ta", 0.8841, 0.8617, 0.1108], ["O", 0.4578, 0.9877, 0.1829], ["Al", 0.589, 0.8867, 0.4302], ["O", 0.9783, 0.8641, 0.2601], ["O", 0.248, 0.0548, 0.0297], ["Al", 0.8707, 0.6354, 0.889], ["O", 0.9196, 0.4856, 0.1148], ["O", 0.7059, 0.8365, 0.0404], ["O", 0.1334, 0.0266, 0.4638], ["O", 0.1112, 0.6595, 0.1508], ["Al", 0.0426, 0.9586, 0.5751], ["Al", 0.9375, 0.569, 0.4607], ["O", 0.5673, 0.4042, 0.0004], ["O", 0.7333, 0.6895, 0.6179], ["O", 0.3728, 0.4155, 0.654], ["O", 0.2451, 0.8738, 0.2175], ["Al", 0.0698, 0.5164, 0.0903], ["Al", 0.8899, 0.1326, 0.0182], ["O", 0.0864, 0.076, 0.2257], ["O", 0.9273, 0.7143, 0.5261], ["O", 0.8981, 0.3162, 0.755], ["O", 0.3435, 0.6868, 0.2778], ["O", 0.1393, 0.3903, 0.1529], ["O", 0.5476, 0.8154, 0.2989], ["O", 0.8853, 0.0604, 0.8883], ["Al", 0.2278, 0.8682, 0.7662], ["Ta", 0.2428, 0.1256, 0.8839], ["O", 0.6826, 0.4361, 0.6949], ["O", 0.1324, 0.7737, 0.8493], ["O", 0.5292, 0.1069, 0.9496], ["O", 0.179, 0.6081, 0.6656], ["O", 0.7798, 0.5052, 0.9115], ["O", 0.9412, 0.9452, 0.4526], ["O", 0.8087, 0.4814, 0.4881], ["Ta", 0.4297, 0.1475, 0.2334], ["Al", 0.1694, 0.9784, 0.1294], ["O", 0.6929, 0.6172, 0.1265], ["O", 0.9848, 0.0923, 0.6531], ["Ta", 0.8716, 0.7994, 0.3867], ["O", 0.7098, 0.283, 0.3888], ["Al", 0.1008, 0.6254, 0.7963], ["O", 0.2111, 0.2722, 0.565], ["O", 0.1263, 0.021, 0.812], ["O", 0.9315, 0.3137, 0.2869], ["O", 0.5204, 0.2413, 0.5947], ["O", 0.3404, 0.9728, 0.8298], ["O", 0.0632, 0.492, 0.4725], ["O", 0.3026, 0.4414, 0.3676], ["O", 0.3449, 0.1013, 0.5592], ["O", 0.7428, 0.4109, 0.2143], ["Al", 0.6092, 0.203, 0.4691], ["Al", 0.6522, 0.7792, 0.905], ["Al", 0.0714, 0.25, 0.2284], ["Al", 0.1103, 0.7385, 0.0045], ["O", 0.3583, 0.2526, 0.1348], ["O", 0.9396, 0.8825, 0.6924], ["Al", 0.1918, 0.7139, 0.5397], ["Al", 0.8084, 0.5537, 0.2044], ["O", 0.1593, 0.8555, 0.6206], ["Al", 0.3527, 0.2539, 0.6375], ["O", 0.7411, 0.1877, 0.5985], ["Al", 0.4903, 0.0047, 0.8383], ["O", 0.209, 0.2783, 0.9498], ["O", 0.5675, 0.6428, 0.9284], ["O", 0.5561, 0.8587, 0.818], ["Al", 0.8667, 0.7436, 0.6843], ["Ta", 0.3553, 0.5762, 0.676], ["O", 0.1413, 0.2517, 0.3639], ["Al", 0.8689, 0.3349, 0.1467], ["O", 0.5765, 0.0448, 0.4544], ["O", 0.9499, 0.6249, 0.7571], ["Ta", 0.4105, 0.5505, 0.3614], ["O", 0.0581, 0.8872, 0.0593], ["O", 0.3471, 0.7711, 0.7171], ["O", 0.315, 0.1046, 0.3307], ["O", 0.504, 0.8713, 0.5603], ["Al", 0.1915, 0.7297, 0.2666], ["O", 0.4835, 0.7487, 0.1031], ["O", 0.5924, 0.224, 0.1617], ["O", 0.5481, 0.5274, 0.4709], ["Al", 0.2328, 0.148, 0.4543], ["O", 0.7795, 0.8031, 0.234], ["Al", 0.6509, 0.5349, 0.9982], ["Al", 0.4791, 0.0348, 0.5765], ["O", 0.9239, 0.7211, 0.0092], ["O", 0.5226, 0.632, 0.6728], ["O", 0.3456, 0.1997, 0.7793], ["Ta", 0.3902, 0.6347, 0.9924], ["O", 0.7796, 0.2497, 0.033], ["O", 0.9536, 0.2817, 0.5132], ["O", 0.3354, 0.5, 0.0609], ["O", 0.7306, 0.8382, 0.45], ["Al", 0.4952, 0.789, 0.6868]]}, "run_times": ["r²SCAN and HSE06 on the channel's crystal in our DFT code (8 atoms): 26 s on 16 vCPUs (Intel Xeon).", "melt and quench of the insulator on the channel with PET-MAD, 10 runs (239 atoms): 694 to 1,886 s each on 16 vCPUs (AMD EPYC, Intel Xeon).", "r²SCAN relaxation of the stack in our DFT code, 10 runs (239 atoms): 108 to 415 s each on 16 vCPUs (AMD EPYC, Intel Xeon).", "melt, quench and vibrations of the glass with PET-MAD, on its energy's gradient, 6 runs (119 atoms): 4,141 to 4,448 s each on 4 vCPUs (AMD EPYC).", "r²SCAN relaxation of the glass in our DFT code, 6 runs (119 atoms): 109 to 292 s each on 16 vCPUs (AMD EPYC).", "levels of the glass in our DFT code, once with HSE06 and twice with dielectric-dependent PBE0, 6 runs (119 atoms): 168 to 453 s each on 16 vCPUs (AMD EPYC, Intel Xeon)."]}